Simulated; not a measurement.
{"formula": "C2H5O2N", "space_group": "P2_1", "property": "effective masses", "method": {"name": "r²SCAN+rVV10 without spin–orbit coupling or phonons, as the bare bands' conductivity masses, averaged over each edge's carriers at 300 K", "program": "The DFT code and BoltzTraP2 26.3.1"}, "notes": ["A carrier's mass is the harmonic mean over directions.", "The distance to the next band is the least at one k-point, among the states within 0.1 eV of the edge.", "Coordinates of k are in the reciprocal axes of the conventional cell.", "The remaining notes are on the crystal's structure and ground state.", "In a crystal of molecules, the gap in r²SCAN+rVV10 was typically 35 to 45% narrower than by G₀W₀ in our tests."], "values": {"electron_mass_mₑ": 3.8, "electron_masses_by_direction_mₑ": {"at 3° from the normal to the ab plane": 2.1, "along b": 5.2, "at 3° from a": 7.7}, "electron_density_of_states_mass_mₑ": 6.7, "effective_density_of_conduction_states_at_300_K_per_cm3": 4.3e+20, "conduction_bottom_at": "near k = (0, 0.39, 0)", "distance_to_the_next_conduction_band_eV": 0.0, "hole_mass_mₑ": 4.1, "hole_masses_by_direction_mₑ": {"at 4° from c": 1.7, "at 4° from the normal to the bc plane": 11, "along b": 19}, "hole_density_of_states_mass_mₑ": 10, "effective_density_of_valence_states_at_300_K_per_cm3": 7.9e+20, "valence_top_at": "near k = (0.07, 0, 0.23)", "distance_to_the_next_valence_band_eV": 0.0}, "structure": {"cell": {"a": 5.021, "b": 6.016, "c": 5.384, "beta": 113.94}, "sites": [["C", "2a", 0.1182, 0, 0.2678], ["C", "2a", 0.1442, 0.9826, 0.5589], ["H", "2a", 0.0888, 0.4328, 0.8752], ["H", "2a", 0.128, 0.1765, 0.2236], ["H", "2a", 0.3481, 0.7168, 0.2591], ["H", "2a", 0.3559, 0.912, 0.0372], ["H", "2a", 0.4388, 0.44, 0.6267], ["O", "2a", 0.0824, 0.5155, 0.4015], ["O", "2a", 0.3937, 0.9457, 0.7419], ["N", "2a", 0.3594, 0.8849, 0.232]], "relaxed_in": "r²SCAN+rVV10", "starting_structure": "a measured one from the Crystallography Open Database"}, "ground_state": {"method": "r²SCAN+rVV10", "program": "dft", "energy_above_hull_meV_per_atom": 91, "magnetic_order": "none"}, "notes_on_the_results": {"notes": ["The remaining notes are on the crystal's structure and ground state.", "Its volume ends 6% smaller than in the measured structure from which it began. The calculation leaves out thermal and zero-point expansion."], "on_the_method": {"known_error": "We have no test on crystals of molecules or on bands as narrow as its electrons' and holes', whose masses depend strongly on the functional, and whose real carriers often hop as small polarons."}}, "run_times": {"this_property": ["r²SCAN+rVV10 single point with band energies, 5 runs (20 atoms, 60 k-points): from 9 s (bands at 120 k-points) to 23 s (bands at 320 k-points) on 16 vCPUs, summing to 81 s.", "r²SCAN+rVV10 single point with band energies (20 atoms, 60 k-points, bands at 2 k-points): 9 s on 4 vCPUs (AMD EPYC).", "BoltzTraP2, band interpolation and Boltzmann transport (20 atoms, 6 bands, 611 irreducible k-points): 10 s on 4 vCPUs (AMD EPYC).", "Together these used 23 vCPU-minutes."]}}